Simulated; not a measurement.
{"formula": "SrZnO2", "space_group": "Pnma", "property": "electric field gradients and quadrupole couplings", "method": {"name": "r²SCAN", "program": "dft", "known_error": "In our tests on 74 crystals, 83 quadrupole couplings of various elements lay typically 10% from the measured ones, and within 25% four times in five, though small ones can be far off."}, "notes": ["The gradients are for atoms at rest. Vzz is the tensor's principal value of largest size. A coupling is the size of eQVzz/h, for the isotope's tabulated quadrupole moment Q (Stone, IAEA, INDC(NDS)-0833, 2021). A site's number counts its element's sites in the structure's order.", "The remaining notes are on the crystal's structure and ground state.", "The gap in r²SCAN is typically 20 to 30% too narrow, by our tests."], "caution": "The crystal's structure or ground state is in some doubt; see the notes after the results.", "values": {"sites": {"Sr": {"Vzz_1e21_V_per_m2": 2.08, "asymmetry": 0.63, "isotope": "87Sr", "quadrupole_coupling_size_MHz": 15.3, "highest_NQR_line_MHz": 2.47}, "Zn": {"Vzz_1e21_V_per_m2": 4.38, "asymmetry": 0.09, "Vzz_axis": "towards a neighbouring O", "isotope": "67Zn", "quadrupole_coupling_size_MHz": 12.9, "highest_NQR_line_MHz": 3.87}, "O1": {"Vzz_1e21_V_per_m2": 7.61, "asymmetry": 0.02, "isotope": "17O", "quadrupole_coupling_size_MHz": 4.71, "highest_NQR_line_MHz": 1.41}, "O2": {"Vzz_1e21_V_per_m2": 5.24, "asymmetry": 0.78, "isotope": "17O", "quadrupole_coupling_size_MHz": 3.24, "highest_NQR_line_MHz": 0.889}}}, "structure": {"cell": {"a": 5.818, "b": 3.337, "c": 11.331}, "sites": [["Sr", "4c", 0.1924, 0.25, 0.1311], ["Zn", "4c", 0.2935, 0.25, 0.8689], ["O", "4c", 0.049, 0.25, 0.7418], ["O", "4c", 0.2619, 0.25, 0.4585]], "relaxed_in": "r²SCAN", "starting_structure": "a measured one from the Crystallography Open Database"}, "ground_state": {"method": "r²SCAN", "program": "dft", "energy_above_hull_meV_per_atom": 0, "magnetic_order": "none"}, "notes_on_the_results": {"notes": ["The remaining notes are on the crystal's structure and ground state.", "Learned potentials relaxed some other structures of this formula and put them higher, and DFT didn't calculate them, so one may still be lower."]}, "run_times": {"this_property": ["r²SCAN single point with electric field gradients (16 atoms, 180 k-points): 10 s on 4 vCPUs (AMD EPYC)."]}}